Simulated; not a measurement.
{"formula": "MgIn2S4", "space_group": "Imma", "property": "the elastic constants, and the bulk, shear and Young's moduli, in a hybrid", "method": {"name": "small strains in a hybrid, starting from the crystal as relaxed in PBE0", "program": "dft", "run_in": "PBE0", "as_run": ["The DFT code strained the relaxed crystal in PBE0. Its stresses are corrected for a coarse k-mesh by runs of r²SCAN."], "by_quantity": ["elastic constant C₁₁, elastic constant C₁₂, elastic constant C₁₃, elastic constant C₃₃, elastic constant C₄₄, elastic constant C₆₆: PBE0; in the model cell's axes, which needn't be the real crystal's"], "in_general": "The crystal is strained slightly along each independent direction, in the hybrid that relaxed it and its own magnetic order. Each cell's atoms are relaxed on a coarse k-mesh, and r²SCAN's change of stress on a fine one corrects for that, except in a magnetic or correlated insulator, or where a strain nearly closes r²SCAN's gap. The moduli are Hill's means at 0 K. The DFT code relaxes the crystal and each strained cell's atoms, and gives the stresses. Our own scripts combine them and fit the constants.", "caveats": ["The real crystal is a cubic spinel that is mostly inverse, with Mg and In mixed on the octahedral sites. This is an ordered model of the wholly inverse one, in Imma, whose a and b axes lie at 45° to the cube's."]}, "notes": ["The DFT code strained the relaxed crystal in PBE0. Its stresses are corrected for a coarse k-mesh by runs of r²SCAN."], "structure": {"cell": {"a": 7.648, "b": 7.56, "c": 10.703}, "sites": [["Mg", "4a", 0, 0, 0], ["In", "4c", 0.25, 0.25, 0.25], ["In", "4e", 0, 0.25, 0.6153], ["S", "8h", 0, 0.0125, 0.242], ["S", "8i", 0.2286, 0.25, 0.0086]], "relaxed_in": "PBE0", "starting_structure": "a guess, made by putting its elements into the structure of NiFe2O4 from the Materials Project"}, "values": {"bulk_modulus_in_GPa": 76, "shear_modulus_in_GPa": 30, "Young's_modulus_in_GPa": 79}, "notes_on_the_results": {"notes": ["Elastic constants in GPa (atoms relaxed under strains of about 1%, x along a and y in the plane of a and b): C₁₁ = 130, C₁₂ = 38.5, C₁₃ = 65.0, C₂₂ = 119, C₂₃ = 64.1, C₃₃ = 98.8, C₄₄ = 42.2, C₅₅ = 44.6, C₆₆ = 16.9.", "A polycrystal, by Hill's mean: bulk modulus 75.9 GPa, shear modulus 29.8 GPa, Young's modulus 79.0 GPa, Poisson's ratio 0.33.", "Held at PBE0's lattice and not its own, and with its atoms relaxed, r²SCAN gives a bulk modulus of 76.7 GPa and a shear modulus of 29.2 GPa."]}, "run_times": {"this_calculation": ["r²SCAN relaxation in a fixed cell for the elastic constants, 7 runs (14 atoms, 72 k-points): from 9 s to 19 s (both of those: 4 steps) on 16 vCPUs, summing to 85 s.", "PBE0 relaxation in a fixed cell for the elastic constants, 6 runs (14 atoms, 16 k-points): from 21 s (2 steps) to 28 s (3 steps) on 16 vCPUs (AMD EPYC), summing to 2.4 min.", "r²SCAN single point for the elastic constants, 12 runs (14 atoms): from 4 s (16 k-points) to 11 s (72 k-points) on 4 vCPUs (AMD EPYC), summing to 94 s.", "Together these used 68 vCPU-minutes."]}}